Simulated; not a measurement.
{"formula": "ZnGa2O4", "space_group": "Fd-3m", "property": "the elastic constants, and the bulk, shear and Young's moduli", "method": {"name": "small strains, starting from the crystal as relaxed in BLYP", "program": "our DFT code", "run_in": "BLYP", "as_run": ["Our DFT code strained the relaxed crystal, in BLYP."], "in_general": "The cell is strained slightly along each independent direction, its atoms are relaxed, and the elastic constants are read from the stresses, in the ground state's own method and magnetic order. The moduli are Hill's means for a dense polycrystal at 0 K. They say how a perfect crystal gives at first, and nothing of when it yields or breaks. Our DFT code, VASP or ABINIT gives the forces and stresses, and our own scripts fit the constants to them. Outside our DFT code they also relax the atoms, and they correct VASP's stress for its cutoff."}, "notes": ["Our DFT code strained the relaxed crystal, in BLYP."], "structure": {"origin_choice": 2, "cell": {"a": 8.532}, "sites": [["Zn", "8a", 0.125, 0.125, 0.125], ["Ga", "16d", 0.5, 0.5, 0.5], ["O", "32e", 0.2618, 0.2618, 0.2618]], "relaxed_in": "BLYP", "starting_structure": "a calculated one from the Materials Project"}, "values": {"bulk_modulus_in_GPa": 156, "shear_modulus_in_GPa": 77, "Young's_modulus_in_GPa": 198}, "notes_on_the_results": {"notes": ["Elastic constants in GPa (atoms relaxed under strains of about 1%): C₁₁ = 219, C₁₂ = 125, C₄₄ = 106.", "A polycrystal, by Hill's mean: bulk modulus 156 GPa, shear modulus 76.7 GPa, Young's modulus 198 GPa, Poisson's ratio 0.29."]}, "run_times": {"this_calculation": ["Our DFT code, BLYP relaxation in a fixed cell for the elastic constants, 2 runs (14 atoms, 5×5×5 k-mesh, 5 steps): 25 to 27 s each on 4 vCPUs (Intel Xeon)."]}}